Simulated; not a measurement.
{"formula": "NaZr2F8", "space_group": "C2/m", "property": "orbital make-up of the electronic states", "method": {"name": "r²SCAN, with Löwdin's projections of the states", "program": "our DFT code", "known_error": "In our tests on 61 crystals, our DFT code and VASP agreed within 0.05 eV on a centre and 1 point on a share nine times in ten, but another choice of orbitals often changes a share by 10 to 60% of itself, and typically moves a centre by 0.1 eV, or by 0.3 for an early metal's d and 0.7 for a metal's p."}, "notes": ["Our DFT code projects the states on free atoms' orbitals, made orthogonal by Löwdin's method, and our own script averages over energy, so counts and shares are approximate.", "A shell's centre is the mean energy of the middle 80% of its filled states, over all its element's atoms, and its marks are the means around their 10% and 90% points. Its count includes its share of the bonds, so a formally empty shell has one too.", "What a shell has below the lowest energy that is counted, as in the 2s bands of N, O and F, is left out, so its count can be short.", "Energies are from the Fermi level, and states are counted down to −12 eV. A shell may have gaps between its marks, so its centre is a mean and needn't be a level. Weight in a distant band can pull a mark far out, and the centre too.", "Densities of states are of both spins, and are converged to about 5%, except beside narrow peaks and in dips. Those at the Fermi level are averaged over about 0.1 eV, so beside a steep edge they take in its tail.", "The rest of the states lies in shells that aren't named, such as most elements' outer s, or in no orbital, as between the atoms. Most metals' empty p shells aren't projected on, so their neighbours' counts and shares take in part of that weight.", "The remaining notes are on the crystal's structure and ground state.", "Without a U, r²SCAN can turn an insulating oxide or halide with moments into a metal.", "r²SCAN can give a metal moments that are too large, or that the real one lacks, and can choose the wrong order."], "caution": "The crystal's structure or ground state is in some doubt; see the notes after the results.", "values": {"filled_shells": {"Zr 4d": {"electrons_per_atom": 1.7, "centre_eV": -7.17, "lower_mark_eV": -9.9, "upper_mark_eV": -0.1}, "F 2p": {"electrons_per_atom": 5.6, "centre_eV": -8.05, "lower_mark_eV": -9.7, "upper_mark_eV": -6.7}}, "states_at_the_fermi_level_per_eV_per_atom": 0.29, "mean_states_per_eV_per_atom_in_ranges_from_the_fermi_level": {"−1.5 to 0 eV": 0.06, "−0.3 to 0 eV": 0.21, "0 to 0.3 eV": 0.22, "0 to 1.5 eV": 0.24}, "shares_at_the_fermi_level_percent": {"Zr 4d": 87, "F 2p": 10, "the rest": 3}, "states_at_the_fermi_level_per_eV_per_atom_of_its_element": {"Zr 4d": 1.39, "F 2p": 0.04}}, "structure": {"cell": {"a": 6.65, "b": 9.78, "c": 4.114, "beta": 103.03}, "sites": [["Na", "2a", 0, 0, 0], ["Zr", "4h", 0, 0.3171, 0.5], ["F", "4g", 0, 0.251, 0], ["F", "4i", 0.3964, 0, 0.2195], ["F", "8j", 0.1945, 0.1381, 0.5738]], "relaxed_in": "r²SCAN", "starting_structure": "a calculated one from the Alexandria database"}, "ground_state": {"method": "r²SCAN", "program": "our DFT code", "energy_above_hull_meV_per_atom": 48, "magnetic_order": "ferromagnetic", "kind_of_order_is_decided_in_this_method": false}, "notes_on_the_results": {"notes": ["Within 1.5 eV of the Fermi level the density of states, per eV and atom and averaged over about 0.1 eV, is highest (0.69) at +1.45 eV. Unaveraged, it is under 0.002, as in a gap or a very light band, from about −6.32 to −0.57 eV.", "The remaining notes are on the crystal's structure and ground state.", "The magnetic order is undecided, since the lowest states are too close to rank with confidence.", "The ground state's Fermi level lies about 0.6 eV above a gap of about 5.8 eV, with 1 electron between them for every 11 atoms, and about 0.5 eV below a gap of about 0.3 eV, with 1 hole between them for every 11 atoms."]}, "run_times": {"this_property": ["Our DFT code, r²SCAN single point with density of states (11 atoms, 441 k-points, 2,304-point k-mesh for the density of states, spin-polarised): 68 s on 16 vCPUs (Intel Xeon)."]}}